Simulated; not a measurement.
{"material": "ZrC on GaSb(001)", "family": "semiconductors under one contact", "design": {"semiconductor": "GaSb", "face": "(001)", "contact": "ZrC"}, "name": "ZrC on GaSb(001)", "semiconductor": "GaSb", "semiconductor_face": "(001)", "contact": "ZrC", "contact_structure": "rock salt", "contact_space_group": "Fm-3m", "spin": "none, so any magnetic order is left out", "terminating_element": null, "segregated_element": null, "method": "Periodic cells of alternating semiconductor and contact, each with two interfaces and its own orientation of the contact, which takes the strain. The learned potential PET-MAD chose each cell's endings and arrangement. Our DFT code then relaxed all but the semiconductor's middle in r²SCAN (PAW, 480 eV). A barrier joins r²SCAN's Fermi level to the bulk's HSE06 band edges through the electrostatic potential in that middle, with spin–orbit coupling in the valence edge. It and the interface energy are means of the cell's two interfaces. The interface energy is against the bulk semiconductor and the strained contact, whose strain energy is the learned potential's, at the chemical potentials given, which are in the middle of any range that is left free, and against the pure element for any added atoms. That with no reservoir has each cell at the potentials that favour it least, of those that the two crystals allow. A relaxation has settled once its forces are under 0.12 eV/Å and the next step promises under 0.03 eV, or once they are under 0.35 eV/Å and two steps have gained under 0.03 eV.", "check_against_measurements": {"summary": "The calculated electron barriers were compared with 84 published values, for cleanly laid metals and a few silicides on 16 semiconductors, and their difference between two semiconductors under one contact was 0.42 eV off (root mean square), or 0.38 eV without two partly finished cases. Diamond, SiC, GaN and ZnO were then set aside, as their barriers had been 0.6 to 1.2 eV off in separate checks of changing the contact, and on the other eleven it was 0.30 eV off, against 0.58 eV for predicting none, with barriers that were 0.16 eV too low on average, and nearly 0.4 eV on ZnS, ZnTe and CdTe. The difference between two contacts on one III–V crystal was worse than predicting none, and so was that between two nitrides or other such compounds on Si or Ge. On Ge, counting a later comparison, six of the seven contacts that were calculated under 0.35 eV measure 0.49 to 0.60. The ordered alloys, InAs, GaSb, AlSb, AlP, BP, BAs, BeTe, CdSe, the polar faces of CdS, compound contacts on any of these but Si and Ge, hole barriers, interface energies and the effect of changing the face are unchecked.", "properties": {"electron barrier": {"bar": "missed, with an error in a change of 0.42 eV, against a bar of 0.40 and 1.50 for predicting no change, once two partly finished cases are counted", "least_change_taken_as_resolved": "0.45 eV"}}, "failed": {"a barrier's change between two contacts on one III–V crystal": "an error in a change of 0.22 eV, against a bar of 0.40 and 0.17 for predicting no change", "a barrier's change between two nitrides or other such compounds on Si or Ge": "an error in a change of 0.36 eV, against a bar of 0.40 and 0.26 for predicting no change"}}, "notes": ["every interface is clean and at 0 K; the search lets the outer 3 to 4 Å of each crystal mix, which for a reactive metal can take up most or all of the contact, as that may be only 11 Å thick", "the search is short and can miss the lowest arrangement, and the barriers have no image lowering or band bending", "the k-mesh is shifted to leave out the zone's centre, so states at a band's very edge aren't sampled; a negative barrier means that the Fermi level lies in the band, and its size is rough", "VASP supplied the band edges' small steps from the k-mesh to the true extrema, and the spin–orbit shift"], "caution": "Some of these results are doubtful; see the notes after them.", "electron_barrier_eV": 0.26, "hole_barrier_eV": 0.28, "hse06_band_gap_eV": 0.54, "interface_energy_J_per_m2": 0.6, "interface_energy_with_no_reservoir_J_per_m2": 1.7, "values_are": "means over the cells", "cells_without_a_result": 0, "barrier_standard_error_eV": 0.08, "barrier_standard_error_is": "from the 0.14 eV by which such a contact's cells usually scatter", "chemical_potentials_against_the_elements_eV": {"Ga": -0.23, "Sb": -0.23, "Zr": -1.07, "C": -1.07}, "cells": [{"contact_face": "(111)", "contact_strains_percent": [2.3, -4.4], "area_angstrom2": 112.8, "formula": "C48Ga46Sb42Zr62", "electron_barrier_eV": 0.21, "hole_barrier_eV": 0.33, "interface_energy_J_per_m2": 0.47, "rough_electron_barriers_at_the_semiconductors_upper_and_lower_faces_from_the_field_in_its_middle_eV": [0.15, 0.26], "depth_of_the_deepest_atom_whose_bonding_differs_from_the_bulks_angstrom": 4.6, "k_mesh": [4, 2, 1], "largest_force_eV_per_angstrom": 0.109, "relaxation_settled": true, "thickest_mixed_layer_angstrom": 0.7, "contact_atoms": 110, "contact_atoms_over_3.6_angstrom_from_the_semiconductors": 83, "structure_from_the_learned_potential": {"lattice_angstrom": [[4.336, 8.672, 0.0], [-8.672, 8.672, 0.0], [-0.341, 5.945, 35.118]], "species": ["Zr", "Zr", "Zr", "Zr", "Zr", "Zr", "Zr", "Zr", "Zr", "Zr", "Zr", "Zr", "C", "C", "C", "C", "C", "C", "C", "C", "C", "C", "C", "C", "Zr", "Zr", "Zr", "Zr", "Zr", "Zr", "Zr", "Zr", "Zr", "Zr", "Zr", "Zr", "Ga", "Ga", "Ga", "Sb", "Ga", "Ga", "Sb", "Sb", "Sb", "Sb", "Sb", "Zr", "Ga", "Ga", "Ga", "Ga", "Ga", "Ga", "Sb", "Sb", "Sb", "Sb", "Sb", "Sb", "Ga", "Ga", "Ga", "Ga", "Ga", "Ga", "Sb", "Sb", "Sb", "Sb", "Sb", "Sb", "Ga", "Ga", "Ga", "Ga", "Ga", "Ga", "Sb", "Sb", "Sb", "Sb", "Sb", "Sb", "Ga", "Ga", "Ga", "Ga", "Ga", "Ga", "Sb", "Sb", "Sb", "Sb", "Sb", "Sb", "Ga", "Ga", "Ga", "Ga", "Ga", "Ga", "Sb", "Sb", "Sb", "Sb", "Sb", "Sb", "Ga", "Ga", "Ga", "Ga", "Ga", "Ga", "Zr", "Sb", "Ga", "Sb", "Ga", "Sb", "Sb", "Sb", "Sb", "Ga", "Ga", "Ga", "Zr", "Zr", "Zr", "Zr", "Zr", "Zr", "Zr", "Zr", "Zr", "Zr", "Zr", "Zr", "C", "C", "C", "C", "C", "C", "C", "C", "C", "C", "C", "C", "Zr", "Zr", "Zr", "Zr", "Zr", "Zr", "Zr", "Zr", "Zr", "Zr", "Zr", "Zr", "C", "C", "C", "C", "C", "C", "C", "C", "C", "C", "C", "C", "Zr", "Zr", "Zr", "Zr", "Zr", "Zr", "Zr", "Zr", "Zr", "Zr", "Zr", "Zr", "C", "C", "C", "C", "C", "C", "C", "C", "C", "C", "C", "C"], "cartesian_positions_angstrom": [[-0.442, 4.806, -15.694], [-3.709, 4.793, -15.684], [-7.315, 10.583, -15.684], [-4.063, 10.58, -15.688], [-2.256, 7.682, -15.682], [-5.858, 13.485, -15.679], [-0.825, 10.576, -15.671], [-5.513, 7.678, -15.677], [-1.896, 1.906, -15.666], [1.004, 7.698, -15.666], [-2.627, 13.472, -15.66], [-4.424, 16.367, -15.648], [-3.95, 8.614, -14.256], [-5.742, 11.555, -14.24], [-2.124, 5.766, -14.231], [1.128, 5.775, -14.23], [-0.327, 2.865, -14.216], [0.729, 11.541, -14.198], [-5.407, 5.739, -14.19], [-0.711, 8.648, -14.186], [-2.534, 11.518, -14.173], [-7.202, 8.643, -14.176], [2.554, 8.668, -14.168], [-4.295, 14.438, -14.15], [1.26, 3.86, -13.07], [-5.593, 9.636, -13.07], [-1.996, 3.853, -13.05], [-3.794, 6.694, -13.048], [-0.535, 6.724, -13.028], [-0.952, 12.493, -13.013], [-2.418, 9.558, -13.006], [0.855, 9.658, -13.0], [-4.199, 12.514, -12.982], [2.684, 6.74, -12.986], [-0.19, 0.98, -12.972], [-2.707, 15.408, -12.959], [-4.75, 8.171, -10.833], [-0.35, 4.789, -10.747], [-3.519, 4.702, -10.71], [-6.991, 10.762, -10.698], [-6.029, 13.486, -10.641], [1.341, 7.854, -10.669], [-1.917, 2.151, -10.604], [-4.42, 16.353, -10.593], [-1.155, 10.552, -10.549], [-2.093, 7.348, -10.541], [-2.491, 13.499, -10.442], [-4.112, 10.851, -10.077], [0.214, 8.669, -8.612], [-4.687, 13.2, -8.497], [-4.259, 4.448, -8.408], [0.119, 4.444, -8.389], [-5.271, 8.588, -8.413], [-7.764, 8.627, -8.24], [0.028, 2.176, -6.973], [0.003, 6.591, -6.871], [0.03, 10.851, -6.964], [-4.371, 6.59, -6.879], [-4.358, 10.834, -7.04], [-4.337, 15.202, -6.842], [-2.168, 15.176, -5.366], [-6.504, 10.84, -5.366], [2.168, 6.504, -5.366], [2.168, 10.84, -5.366], [-2.168, 6.504, -5.366], [-2.168, 10.84, -5.366], [-6.504, 8.672, -3.833], [-6.504, 13.008, -3.833], [2.168, 8.672, -3.833], [-2.168, 4.336, -3.833], [-2.168, 8.672, -3.833], [-2.168, 13.008, -3.833], [0.0, 13.008, -2.3], [-4.336, 8.672, -2.3], [-4.336, 13.008, -2.3], [4.336, 8.672, -2.3], [0.0, 4.336, -2.3], [0.0, 8.672, -2.3], [-4.336, 6.504, -0.766], [-4.336, 10.84, -0.766], [-4.336, 15.176, -0.766], [0.0, 2.168, -0.766], [0.0, 6.504, -0.766], [0.0, 10.84, -0.766], [2.168, 10.84, 0.766], [-2.168, 6.504, 0.766], [-2.168, 10.84, 0.766], [-2.168, 15.176, 0.766], [-6.504, 10.84, 0.766], [2.168, 6.504, 0.766], [-2.168, 4.336, 2.3], [-2.168, 8.672, 2.3], [-2.168, 13.008, 2.3], [-6.504, 8.672, 2.3], [-6.504, 13.008, 2.3], [2.168, 8.672, 2.3], [4.336, 8.672, 3.833], [0.0, 4.336, 3.833], [0.0, 8.672, 3.833], [0.0, 13.008, 3.833], [-4.336, 8.672, 3.833], [-4.336, 13.008, 3.833], [0.0, 2.168, 5.366], [0.0, 6.504, 5.366], [0.0, 10.84, 5.366], [-4.336, 6.504, 5.366], [-4.336, 10.84, 5.366], [-4.336, 15.176, 5.366], [-2.231, 15.128, 6.873], [-6.532, 10.974, 6.999], [2.138, 6.434, 6.891], [2.165, 11.455, 6.778], [-2.063, 5.69, 6.842], [-2.14, 10.72, 7.009], [-4.229, 6.733, 8.494], [1.193, 4.226, 8.802], [-2.441, 9.302, 9.018], [-0.99, 12.688, 8.877], [-2.326, 4.041, 8.979], [0.667, 9.453, 8.914], [-5.368, 9.444, 8.928], [-0.153, 0.756, 8.926], [-4.242, 12.861, 8.936], [2.509, 7.155, 9.145], [-2.841, 15.604, 9.212], [-1.408, 6.712, 9.122], [-0.862, 10.699, 11.332], [-7.357, 10.688, 11.308], [2.388, 10.673, 11.312], [-0.521, 4.923, 11.318], [-3.748, 4.943, 11.352], [-4.101, 10.723, 11.355], [-2.647, 13.622, 11.376], [-5.924, 13.621, 11.364], [0.886, 7.799, 11.402], [-2.358, 7.828, 11.43], [-5.57, 7.813, 11.425], [-4.488, 16.465, 11.427], [-0.362, 2.987, 12.488], [0.726, 11.668, 12.512], [-5.788, 11.678, 12.514], [-2.524, 11.682, 12.534], [2.494, 8.787, 12.547], [1.056, 5.874, 12.547], [-0.753, 8.793, 12.572], [-7.238, 8.806, 12.56], [-2.174, 5.882, 12.572], [-5.405, 5.893, 12.581], [-3.997, 8.81, 12.588], [-4.34, 14.55, 12.582], [-2.059, 3.957, 13.999], [1.182, 3.96, 14.0], [-0.97, 12.634, 14.016], [0.827, 9.75, 14.012], [-4.233, 12.641, 14.016], [-0.259, 1.08, 14.01], [-5.676, 9.761, 14.026], [-2.423, 9.759, 14.034], [-0.628, 6.844, 14.033], [-3.868, 6.851, 14.046], [2.62, 6.851, 14.038], [-2.786, 15.526, 14.049], [-0.832, 10.723, 15.352], [0.968, 7.827, 15.353], [-5.902, 13.606, 15.346], [-4.089, 10.725, 15.356], [-2.281, 7.831, 15.362], [-0.476, 4.931, 15.345], [-7.346, 10.723, 15.344], [-5.534, 7.832, 15.359], [-3.721, 4.934, 15.349], [-1.918, 2.047, 15.341], [-4.454, 16.5, 15.349], [-2.641, 13.609, 15.348], [-3.958, 8.802, 16.741], [-2.148, 5.908, 16.74], [-0.344, 3.021, 16.729], [-7.211, 8.804, 16.732], [-5.4, 5.909, 16.738], [0.748, 11.694, 16.727], [2.549, 8.802, 16.728], [-4.322, 14.578, 16.731], [-2.509, 11.695, 16.73], [-0.702, 8.801, 16.735], [1.098, 5.904, 16.737], [-5.77, 11.691, 16.731], [-2.38, 9.767, 18.118], [-0.574, 6.874, 18.125], [1.225, 3.979, 18.125], [-5.64, 9.766, 18.123], [-3.829, 6.88, 18.124], [-2.015, 3.993, 18.121], [-0.211, 1.096, 18.114], [-2.742, 15.548, 18.11], [-0.926, 12.659, 18.111], [0.881, 9.769, 18.112], [2.676, 6.871, 18.11], [-4.19, 12.652, 18.11]]}, "structure_relaxed_in_r2scan": {"lattice_angstrom": [[4.336, 8.672, 0.0], [-8.672, 8.672, 0.0], [-0.398, 5.9, 35.071]], "species": ["Zr", "Zr", "Zr", "Zr", "Zr", "Zr", "Zr", "Zr", "Zr", "Zr", "Zr", "Zr", "C", "C", "C", "C", "C", "C", "C", "C", "C", "C", "C", "C", "Zr", "Zr", "Zr", "Zr", "Zr", "Zr", "Zr", "Zr", "Zr", "Zr", "Zr", "Zr", "Ga", "Ga", "Ga", "Sb", "Ga", "Ga", "Sb", "Sb", "Sb", "Sb", "Sb", "Zr", "Ga", "Ga", "Ga", "Ga", "Ga", "Ga", "Sb", "Sb", "Sb", "Sb", "Sb", "Sb", "Ga", "Ga", "Ga", "Ga", "Ga", "Ga", "Sb", "Sb", "Sb", "Sb", "Sb", "Sb", "Ga", "Ga", "Ga", "Ga", "Ga", "Ga", "Sb", "Sb", "Sb", "Sb", "Sb", "Sb", "Ga", "Ga", "Ga", "Ga", "Ga", "Ga", "Sb", "Sb", "Sb", "Sb", "Sb", "Sb", "Ga", "Ga", "Ga", "Ga", "Ga", "Ga", "Sb", "Sb", "Sb", "Sb", "Sb", "Sb", "Ga", "Ga", "Ga", "Ga", "Ga", "Ga", "Zr", "Sb", "Ga", "Sb", "Ga", "Sb", "Sb", "Sb", "Sb", "Ga", "Ga", "Ga", "Zr", "Zr", "Zr", "Zr", "Zr", "Zr", "Zr", "Zr", "Zr", "Zr", "Zr", "Zr", "C", "C", "C", "C", "C", "C", "C", "C", "C", "C", "C", "C", "Zr", "Zr", "Zr", "Zr", "Zr", "Zr", "Zr", "Zr", "Zr", "Zr", "Zr", "Zr", "C", "C", "C", "C", "C", "C", "C", "C", "C", "C", "C", "C", "Zr", "Zr", "Zr", "Zr", "Zr", "Zr", "Zr", "Zr", "Zr", "Zr", "Zr", "Zr", "C", "C", "C", "C", "C", "C", "C", "C", "C", "C", "C", "C"], "cartesian_positions_angstrom": [[-0.431, 4.835, -15.694], [-3.692, 4.826, -15.689], [-7.309, 10.611, -15.689], [-4.046, 10.61, -15.703], [-2.243, 7.716, -15.689], [-5.849, 13.518, -15.69], [-0.804, 10.607, -15.684], [-5.503, 7.715, -15.686], [-1.883, 1.943, -15.675], [1.011, 7.729, -15.673], [-2.606, 13.51, -15.683], [-4.42, 16.398, -15.65], [-3.94, 8.646, -14.237], [-5.726, 11.585, -14.236], [-2.11, 5.801, -14.205], [1.14, 5.807, -14.212], [-0.313, 2.905, -14.211], [0.756, 11.581, -14.198], [-5.393, 5.776, -14.175], [-0.701, 8.684, -14.194], [-2.495, 11.554, -14.194], [-7.19, 8.691, -14.174], [2.566, 8.699, -14.16], [-4.283, 14.494, -14.154], [1.285, 3.898, -13.068], [-5.584, 9.683, -13.065], [-1.974, 3.889, -13.024], [-3.787, 6.743, -13.029], [-0.527, 6.77, -13.011], [-0.928, 12.531, -13.018], [-2.4, 9.604, -12.999], [0.864, 9.699, -13.004], [-4.148, 12.547, -13.028], [2.685, 6.772, -12.964], [-0.188, 1.015, -12.971], [-2.695, 15.453, -12.947], [-4.788, 8.235, -10.824], [-0.139, 4.749, -10.791], [-3.572, 4.675, -10.76], [-7.02, 10.752, -10.692], [-5.804, 13.435, -10.769], [1.125, 7.973, -10.702], [-1.913, 2.135, -10.61], [-4.476, 16.412, -10.614], [-1.122, 10.515, -10.578], [-2.106, 7.284, -10.548], [-2.464, 13.525, -10.55], [-4.088, 10.951, -10.17], [0.273, 8.614, -8.492], [-4.628, 13.189, -8.486], [-4.155, 4.402, -8.421], [-0.017, 4.373, -8.397], [-5.216, 8.602, -8.392], [-7.74, 8.622, -8.256], [0.008, 2.136, -6.957], [-0.012, 6.522, -6.849], [0.03, 10.826, -6.95], [-4.36, 6.562, -6.892], [-4.354, 10.815, -7.021], [-4.332, 15.208, -6.845], [-2.168, 15.176, -5.366], [-6.504, 10.84, -5.366], [2.168, 6.504, -5.366], [2.168, 10.84, -5.366], [-2.168, 6.504, -5.366], [-2.168, 10.84, -5.366], [-6.504, 8.672, -3.833], [-6.504, 13.008, -3.833], [2.168, 8.672, -3.833], [-2.168, 4.336, -3.833], [-2.168, 8.672, -3.833], [-2.168, 13.008, -3.833], [0.0, 13.008, -2.3], [-4.336, 8.672, -2.3], [-4.336, 13.008, -2.3], [4.336, 8.672, -2.3], [0.0, 4.336, -2.3], [0.0, 8.672, -2.3], [-4.336, 6.504, -0.766], [-4.336, 10.84, -0.766], [-4.336, 15.176, -0.766], [0.0, 2.168, -0.766], [0.0, 6.504, -0.766], [0.0, 10.84, -0.766], [2.168, 10.84, 0.766], [-2.168, 6.504, 0.766], [-2.168, 10.84, 0.766], [-2.168, 15.176, 0.766], [-6.504, 10.84, 0.766], [2.168, 6.504, 0.766], [-2.168, 4.336, 2.3], [-2.168, 8.672, 2.3], [-2.168, 13.008, 2.3], [-6.504, 8.672, 2.3], [-6.504, 13.008, 2.3], [2.168, 8.672, 2.3], [4.336, 8.672, 3.833], [0.0, 4.336, 3.833], [0.0, 8.672, 3.833], [0.0, 13.008, 3.833], [-4.336, 8.672, 3.833], [-4.336, 13.008, 3.833], [0.0, 2.168, 5.366], [0.0, 6.504, 5.366], [0.0, 10.84, 5.366], [-4.336, 6.504, 5.366], [-4.336, 10.84, 5.366], [-4.336, 15.176, 5.366], [-2.197, 15.141, 6.878], [-6.52, 11.038, 6.98], [2.162, 6.537, 6.868], [2.15, 11.246, 6.979], [-2.071, 5.971, 6.889], [-2.144, 10.613, 6.964], [-4.182, 6.769, 8.566], [1.038, 4.162, 8.893], [-2.506, 9.374, 9.072], [-1.006, 12.692, 8.914], [-2.257, 4.138, 8.963], [0.644, 9.31, 8.906], [-5.434, 9.461, 8.94], [-0.18, 0.681, 8.915], [-4.266, 12.822, 8.983], [2.391, 6.911, 9.204], [-2.787, 15.524, 9.237], [-1.249, 6.868, 9.157], [-0.883, 10.677, 11.314], [-7.384, 10.675, 11.295], [2.369, 10.668, 11.278], [-0.548, 4.926, 11.318], [-3.771, 4.928, 11.328], [-4.125, 10.7, 11.348], [-2.668, 13.596, 11.378], [-5.959, 13.589, 11.366], [0.865, 7.786, 11.402], [-2.384, 7.81, 11.429], [-5.593, 7.798, 11.425], [-4.518, 16.444, 11.392], [-0.395, 2.981, 12.478], [0.705, 11.655, 12.495], [-5.814, 11.662, 12.512], [-2.547, 11.666, 12.539], [2.474, 8.784, 12.53], [1.034, 5.866, 12.556], [-0.772, 8.788, 12.57], [-7.268, 8.786, 12.549], [-2.202, 5.877, 12.57], [-5.436, 5.882, 12.577], [-4.02, 8.801, 12.584], [-4.366, 14.54, 12.555], [-2.082, 3.947, 14.006], [1.158, 3.949, 14.013], [-0.987, 12.622, 14.016], [0.81, 9.745, 14.017], [-4.249, 12.621, 14.024], [-0.28, 1.071, 14.008], [-5.702, 9.746, 14.035], [-2.443, 9.75, 14.038], [-0.649, 6.839, 14.047], [-3.89, 6.84, 14.05], [2.6, 6.839, 14.048], [-2.81, 15.514, 14.054], [-0.858, 10.714, 15.329], [0.945, 7.82, 15.331], [-5.929, 13.598, 15.324], [-4.123, 10.717, 15.334], [-2.307, 7.825, 15.343], [-0.503, 4.923, 15.322], [-7.376, 10.715, 15.323], [-5.565, 7.824, 15.338], [-3.746, 4.923, 15.328], [-1.946, 2.04, 15.322], [-4.481, 16.493, 15.324], [-2.669, 13.6, 15.331], [-3.99, 8.791, 16.715], [-2.182, 5.899, 16.718], [-0.378, 3.009, 16.705], [-7.242, 8.789, 16.708], [-5.431, 5.896, 16.71], [0.715, 11.684, 16.702], [2.516, 8.791, 16.704], [-4.353, 14.563, 16.704], [-2.541, 11.682, 16.708], [-0.734, 8.792, 16.71], [1.061, 5.894, 16.716], [-5.801, 11.679, 16.705], [-2.417, 9.758, 18.093], [-0.611, 6.865, 18.092], [1.19, 3.973, 18.095], [-5.673, 9.76, 18.092], [-3.864, 6.867, 18.092], [-2.052, 3.984, 18.092], [-0.247, 1.089, 18.085], [-2.779, 15.538, 18.085], [-0.967, 12.648, 18.086], [0.844, 9.763, 18.086], [2.64, 6.861, 18.086], [-4.228, 12.647, 18.087]]}}, {"contact_face": "(111)", "contact_strains_percent": [6.3, 2.3], "area_angstrom2": 94.0, "formula": "C45Ga40Sb45Zr55", "electron_barrier_eV": 0.19, "hole_barrier_eV": 0.34, "interface_energy_J_per_m2": 0.4, "rough_electron_barriers_at_the_semiconductors_upper_and_lower_faces_from_the_field_in_its_middle_eV": [0.11, 0.28], "k_mesh": [4, 2, 1], "largest_force_eV_per_angstrom": 0.101, "relaxation_settled": true, "thickest_mixed_layer_angstrom": 0.9, "contact_atoms": 100, "contact_atoms_over_3.6_angstrom_from_the_semiconductors": 78, "structure_from_the_learned_potential": {"lattice_angstrom": [[4.336, 4.336, 0.0], [-13.008, 8.672, 0.0], [0.385, 0.389, 41.814]], "species": ["Zr", "Zr", "Zr", "Zr", "Zr", "Zr", "Zr", "Zr", "Zr", "C", "C", "C", "C", "C", "C", "C", "C", "C", "Zr", "Zr", "Zr", "Zr", "Zr", "Zr", "Zr", "Zr", "Zr", "Ga", "Sb", "Sb", "Ga", "Sb", "Sb", "Ga", "Sb", "Zr", "Ga", "Ga", "Sb", "Sb", "Sb", "Sb", "Sb", "Ga", "Ga", "Ga", "Ga", "Ga", "Sb", "Sb", "Sb", "Sb", "Sb", "Ga", "Ga", "Ga", "Ga", "Ga", "Sb", "Sb", "Sb", "Sb", "Sb", "Ga", "Ga", "Ga", "Ga", "Ga", "Sb", "Sb", "Sb", "Sb", "Sb", "Ga", "Ga", "Ga", "Ga", "Ga", "Sb", "Sb", "Sb", "Sb", "Sb", "Ga", "Ga", "Ga", "Ga", "Ga", "Sb", "Sb", "Sb", "Sb", "Sb", "Ga", "Ga", "Ga", "Ga", "Ga", "Sb", "Sb", "Sb", "Sb", "Sb", "Ga", "Ga", "Ga", "Ga", "Ga", "Sb", "Sb", "Sb", "Sb", "Sb", "Zr", "Zr", "Zr", "Zr", "Zr", "Zr", "Zr", "Zr", "Zr", "C", "C", "C", "C", "C", "C", "C", "C", "C", "Zr", "Zr", "Zr", "Zr", "Zr", "Zr", "Zr", "Zr", "Zr", "C", "C", "C", "C", "C", "C", "C", "C", "C", "Zr", "Zr", "Zr", "Zr", "Zr", "Zr", "Zr", "Zr", "Zr", "C", "C", "C", "C", "C", "C", "C", "C", "C", "Zr", "Zr", "Zr", "Zr", "Zr", "Zr", "Zr", "Zr", "Zr", "C", "C", "C", "C", "C", "C", "C", "C", "C"], "cartesian_positions_angstrom": [[-1.934, 3.898, -17.515], [1.437, 4.861, -17.508], [-6.762, 8.694, -17.498], [-9.146, 11.14, -17.502], [-10.126, 7.748, -17.499], [-0.964, 7.266, -17.493], [0.483, 1.504, -17.496], [-7.698, 5.355, -17.48], [-4.347, 6.316, -17.48], [-8.202, 7.242, -16.073], [-3.418, 2.422, -16.074], [-0.012, 3.39, -16.06], [-7.252, 10.663, -16.028], [-2.404, 5.824, -16.012], [-4.83, 8.183, -16.009], [3.381, 4.392, -16.011], [-10.625, 9.67, -16.007], [-5.815, 4.866, -15.966], [-5.321, 10.126, -14.957], [-1.496, 1.99, -14.944], [-8.694, 9.175, -14.932], [-0.484, 5.291, -14.921], [-3.862, 4.364, -14.909], [-2.904, 7.72, -14.898], [-12.078, 8.252, -14.899], [1.938, 2.92, -14.89], [-6.303, 6.814, -14.823], [-6.919, 9.187, -12.678], [-4.193, 6.258, -12.66], [-8.86, 11.164, -12.619], [1.74, 4.855, -12.602], [0.15, 2.124, -12.587], [-9.006, 7.317, -12.552], [-2.058, 4.08, -12.548], [-0.154, 6.931, -12.502], [-4.247, 8.918, -11.7], [-6.522, 6.42, -11.263], [-10.806, 10.71, -10.871], [-2.021, 7.894, -10.104], [-10.842, 8.282, -10.007], [-2.134, 4.829, -9.954], [2.121, 4.469, -9.933], [-6.544, 8.776, -9.919], [-4.314, 4.312, -8.504], [-4.18, 8.655, -8.502], [-12.963, 8.719, -8.47], [-0.035, 4.384, -8.421], [-8.819, 8.689, -8.376], [-0.002, 2.197, -6.909], [-8.637, 6.477, -6.911], [-8.69, 10.882, -6.897], [0.023, 6.534, -6.877], [-4.37, 6.487, -6.945], [-6.504, 10.84, -5.366], [-2.168, 6.504, -5.366], [-6.504, 6.504, -5.366], [2.168, 2.168, -5.366], [-2.168, 2.168, -5.366], [-10.84, 8.672, -3.833], [-2.168, 8.672, -3.833], [-6.504, 8.672, -3.833], [2.168, 4.336, -3.833], [-2.168, 4.336, -3.833], [-4.336, 8.672, -2.3], [0.0, 4.336, -2.3], [-4.336, 4.336, -2.3], [-8.672, 8.672, -2.3], [4.336, 4.336, -2.3], [-8.672, 6.504, -0.766], [0.0, 6.504, -0.766], [-4.336, 6.504, -0.766], [-8.672, 10.84, -0.766], [0.0, 2.168, -0.766], [-2.168, 6.504, 0.766], [2.168, 2.168, 0.766], [-2.168, 2.168, 0.766], [-6.504, 6.504, 0.766], [-6.504, 10.84, 0.766], [-2.168, 8.672, 2.3], [2.168, 4.336, 2.3], [-2.168, 4.336, 2.3], [-6.504, 8.672, 2.3], [-10.84, 8.672, 2.3], [0.0, 4.336, 3.833], [-8.672, 8.672, 3.833], [4.336, 4.336, 3.833], [-4.336, 4.336, 3.833], [-4.336, 8.672, 3.833], [0.0, 6.504, 5.366], [-8.672, 10.84, 5.366], [0.0, 2.168, 5.366], [-4.336, 6.504, 5.366], [-8.672, 6.504, 5.366], [2.173, 2.169, 6.895], [-6.508, 6.505, 6.886], [-6.504, 10.817, 6.915], [-2.172, 2.181, 6.886], [-2.166, 6.503, 6.926], [2.157, 4.353, 8.412], [-10.815, 8.672, 8.42], [-6.497, 4.365, 8.44], [-6.546, 8.637, 8.457], [-2.174, 4.312, 8.457], [-13.004, 8.675, 9.88], [-4.353, 8.655, 9.917], [0.012, 4.329, 9.96], [-4.343, 4.325, 9.993], [-8.702, 8.682, 10.034], [0.212, 2.116, 11.494], [-0.109, 6.471, 11.51], [-8.601, 10.943, 11.508], [-8.9, 6.422, 11.518], [-4.121, 6.55, 11.523], [-4.432, 8.654, 13.795], [-10.236, 10.134, 13.805], [-0.554, 0.456, 13.81], [-2.023, 6.25, 13.815], [-6.801, 11.024, 13.827], [-5.38, 5.306, 13.836], [0.35, 3.846, 13.845], [-2.962, 2.832, 13.88], [-7.817, 7.672, 13.881], [-2.518, 8.166, 14.87], [-11.667, 8.633, 14.872], [2.292, 3.348, 14.878], [-3.478, 4.786, 14.898], [-5.866, 7.194, 14.919], [-8.294, 9.622, 14.923], [-1.021, 2.371, 14.959], [-0.074, 5.78, 14.985], [-9.203, 6.244, 14.997], [-8.775, 11.512, 16.405], [-4.92, 3.329, 16.415], [-9.734, 8.158, 16.411], [0.849, 1.882, 16.413], [-6.349, 9.125, 16.413], [-3.964, 6.706, 16.415], [-7.336, 5.737, 16.418], [1.831, 5.26, 16.417], [-1.533, 4.311, 16.42], [-2.028, 6.231, 17.668], [-2.988, 2.858, 17.672], [-4.431, 8.631, 17.676], [-5.39, 5.268, 17.672], [-6.848, 11.047, 17.667], [-7.804, 7.675, 17.676], [-0.573, 0.441, 17.669], [-10.212, 10.085, 17.665], [0.386, 3.814, 17.675], [-5.884, 7.186, 19.043], [-2.511, 8.147, 19.042], [-8.289, 9.593, 19.038], [-9.255, 6.223, 19.043], [2.309, 3.328, 19.036], [-11.665, 8.627, 19.038], [-0.1, 5.741, 19.043], [-1.065, 2.368, 19.04], [-3.474, 4.776, 19.039], [-3.955, 6.702, 20.366], [-4.92, 3.33, 20.364], [-6.363, 9.111, 20.365], [-7.329, 5.739, 20.366], [-8.771, 11.519, 20.361], [-9.734, 8.145, 20.363], [1.826, 5.258, 20.36], [0.864, 1.883, 20.361], [-1.545, 4.294, 20.361], [-7.811, 7.662, 21.684], [-4.433, 8.631, 21.692], [-10.215, 10.073, 21.684], [-6.844, 11.034, 21.685], [0.381, 3.81, 21.678], [-0.579, 0.44, 21.681], [-2.031, 6.222, 21.686], [-2.993, 2.847, 21.68], [-5.4, 5.255, 21.689], [-5.884, 7.172, 23.057], [-2.518, 8.137, 23.058], [-8.295, 9.589, 23.055], [-9.259, 6.209, 23.056], [2.31, 3.323, 23.048], [-11.668, 8.621, 23.048], [-0.107, 5.733, 23.045], [-1.068, 2.361, 23.043], [-3.48, 4.769, 23.057]]}, "structure_relaxed_in_r2scan": {"lattice_angstrom": [[4.336, 4.336, 0.0], [-13.008, 8.672, 0.0], [0.375, 0.402, 41.754]], "species": ["Zr", "Zr", "Zr", "Zr", "Zr", "Zr", "Zr", "Zr", "Zr", "C", "C", "C", "C", "C", "C", "C", "C", "C", "Zr", "Zr", "Zr", "Zr", "Zr", "Zr", "Zr", "Zr", "Zr", "Ga", "Sb", "Sb", "Ga", "Sb", "Sb", "Ga", "Sb", "Zr", "Ga", "Ga", "Sb", "Sb", "Sb", "Sb", "Sb", "Ga", "Ga", "Ga", "Ga", "Ga", "Sb", "Sb", "Sb", "Sb", "Sb", "Ga", "Ga", "Ga", "Ga", "Ga", "Sb", "Sb", "Sb", "Sb", "Sb", "Ga", "Ga", "Ga", "Ga", "Ga", "Sb", "Sb", "Sb", "Sb", "Sb", "Ga", "Ga", "Ga", "Ga", "Ga", "Sb", "Sb", "Sb", "Sb", "Sb", "Ga", "Ga", "Ga", "Ga", "Ga", "Sb", "Sb", "Sb", "Sb", "Sb", "Ga", "Ga", "Ga", "Ga", "Ga", "Sb", "Sb", "Sb", "Sb", "Sb", "Ga", "Ga", "Ga", "Ga", "Ga", "Sb", "Sb", "Sb", "Sb", "Sb", "Zr", "Zr", "Zr", "Zr", "Zr", "Zr", "Zr", "Zr", "Zr", "C", "C", "C", "C", "C", "C", "C", "C", "C", "Zr", "Zr", "Zr", "Zr", "Zr", "Zr", "Zr", "Zr", "Zr", "C", "C", "C", "C", "C", "C", "C", "C", "C", "Zr", "Zr", "Zr", "Zr", "Zr", "Zr", "Zr", "Zr", "Zr", "C", "C", "C", "C", "C", "C", "C", "C", "C", "Zr", "Zr", "Zr", "Zr", "Zr", "Zr", "Zr", "Zr", "Zr", "C", "C", "C", "C", "C", "C", "C", "C", "C"], "cartesian_positions_angstrom": [[-1.94, 3.884, -17.506], [1.443, 4.857, -17.516], [-6.752, 8.689, -17.502], [-9.147, 11.135, -17.514], [-10.119, 7.739, -17.514], [-0.96, 7.266, -17.497], [0.478, 1.498, -17.506], [-7.682, 5.345, -17.494], [-4.344, 6.306, -17.483], [-8.201, 7.238, -16.048], [-3.398, 2.42, -16.06], [-0.015, 3.374, -16.04], [-7.235, 10.655, -16.019], [-2.404, 5.83, -15.997], [-4.841, 8.179, -15.989], [3.387, 4.39, -16.022], [-10.604, 9.669, -15.993], [-5.813, 4.843, -15.961], [-5.296, 10.118, -14.96], [-1.493, 1.978, -14.925], [-8.686, 9.196, -14.943], [-0.475, 5.302, -14.93], [-3.865, 4.364, -14.893], [-2.914, 7.722, -14.878], [-12.082, 8.254, -14.906], [1.93, 2.912, -14.896], [-6.306, 6.783, -14.814], [-6.89, 9.152, -12.695], [-4.266, 6.232, -12.676], [-8.857, 11.187, -12.646], [1.769, 4.771, -12.641], [0.189, 1.995, -12.607], [-9.015, 7.338, -12.576], [-1.99, 4.254, -12.594], [-0.16, 6.899, -12.516], [-4.192, 8.936, -11.758], [-6.534, 6.442, -11.228], [-10.784, 10.649, -10.83], [-2.101, 7.917, -10.036], [-10.84, 8.21, -9.973], [-2.154, 4.858, -9.955], [2.135, 4.436, -9.951], [-6.514, 8.787, -9.908], [-4.326, 4.306, -8.492], [-4.189, 8.674, -8.464], [-12.949, 8.743, -8.453], [-0.029, 4.388, -8.436], [-8.822, 8.688, -8.36], [-0.007, 2.213, -6.901], [-8.638, 6.485, -6.891], [-8.688, 10.893, -6.898], [0.022, 6.524, -6.874], [-4.384, 6.491, -6.935], [-6.504, 10.84, -5.366], [-2.168, 6.504, -5.366], [-6.504, 6.504, -5.366], [2.168, 2.168, -5.366], [-2.168, 2.168, -5.366], [-10.84, 8.672, -3.833], [-2.168, 8.672, -3.833], [-6.504, 8.672, -3.833], [2.168, 4.336, -3.833], [-2.168, 4.336, -3.833], [-4.336, 8.672, -2.3], [0.0, 4.336, -2.3], [-4.336, 4.336, -2.3], [-8.672, 8.672, -2.3], [4.336, 4.336, -2.3], [-8.672, 6.504, -0.766], [0.0, 6.504, -0.766], [-4.336, 6.504, -0.766], [-8.672, 10.84, -0.766], [0.0, 2.168, -0.766], [-2.168, 6.504, 0.766], [2.168, 2.168, 0.766], [-2.168, 2.168, 0.766], [-6.504, 6.504, 0.766], [-6.504, 10.84, 0.766], [-2.168, 8.672, 2.3], [2.168, 4.336, 2.3], [-2.168, 4.336, 2.3], [-6.504, 8.672, 2.3], [-10.84, 8.672, 2.3], [0.0, 4.336, 3.833], [-8.672, 8.672, 3.833], [4.336, 4.336, 3.833], [-4.336, 4.336, 3.833], [-4.336, 8.672, 3.833], [0.0, 6.504, 5.366], [-8.672, 10.84, 5.366], [0.0, 2.168, 5.366], [-4.336, 6.504, 5.366], [-8.672, 6.504, 5.366], [2.172, 2.168, 6.895], [-6.508, 6.495, 6.884], [-6.502, 10.812, 6.914], [-2.172, 2.175, 6.886], [-2.165, 6.501, 6.933], [2.158, 4.35, 8.415], [-10.816, 8.666, 8.422], [-6.499, 4.363, 8.456], [-6.531, 8.625, 8.454], [-2.17, 4.304, 8.468], [-13.002, 8.662, 9.895], [-4.352, 8.665, 9.948], [0.017, 4.316, 9.979], [-4.334, 4.314, 10.023], [-8.686, 8.671, 10.034], [0.269, 2.094, 11.512], [-0.091, 6.444, 11.542], [-8.599, 10.924, 11.517], [-8.994, 6.432, 11.547], [-4.077, 6.551, 11.553], [-4.453, 8.662, 13.818], [-10.223, 10.119, 13.832], [-0.557, 0.481, 13.837], [-2.027, 6.235, 13.848], [-6.808, 11.014, 13.854], [-5.378, 5.305, 13.853], [0.339, 3.859, 13.852], [-2.962, 2.835, 13.905], [-7.817, 7.676, 13.897], [-2.536, 8.155, 14.851], [-11.684, 8.624, 14.857], [2.287, 3.335, 14.857], [-3.489, 4.793, 14.898], [-5.873, 7.185, 14.919], [-8.284, 9.64, 14.93], [-1.013, 2.385, 14.969], [-0.056, 5.798, 14.988], [-9.192, 6.26, 15.003], [-8.762, 11.527, 16.43], [-4.911, 3.332, 16.44], [-9.723, 8.151, 16.437], [0.861, 1.902, 16.434], [-6.349, 9.128, 16.431], [-3.954, 6.72, 16.432], [-7.338, 5.754, 16.433], [1.824, 5.274, 16.434], [-1.528, 4.308, 16.438], [-2.025, 6.237, 17.654], [-2.987, 2.863, 17.67], [-4.429, 8.635, 17.659], [-5.392, 5.269, 17.652], [-6.848, 11.053, 17.66], [-7.806, 7.68, 17.674], [-0.574, 0.447, 17.65], [-10.211, 10.088, 17.644], [0.39, 3.82, 17.666], [-5.882, 7.192, 19.036], [-2.512, 8.156, 19.041], [-8.284, 9.597, 19.032], [-9.25, 6.229, 19.038], [2.31, 3.338, 19.037], [-11.662, 8.633, 19.036], [-0.098, 5.745, 19.04], [-1.065, 2.375, 19.035], [-3.472, 4.782, 19.035], [-3.957, 6.705, 20.345], [-4.924, 3.338, 20.347], [-6.365, 9.113, 20.348], [-7.326, 5.741, 20.346], [-8.774, 11.525, 20.342], [-9.737, 8.154, 20.344], [1.825, 5.261, 20.34], [0.867, 1.885, 20.337], [-1.548, 4.3, 20.345], [-7.81, 7.666, 21.645], [-4.435, 8.634, 21.658], [-10.216, 10.079, 21.642], [-6.844, 11.036, 21.647], [0.375, 3.818, 21.645], [-0.579, 0.449, 21.642], [-2.031, 6.229, 21.652], [-2.993, 2.852, 21.643], [-5.397, 5.262, 21.647], [-5.884, 7.175, 23.034], [-2.526, 8.142, 23.032], [-8.295, 9.595, 23.029], [-9.259, 6.215, 23.028], [2.301, 3.329, 23.025], [-11.669, 8.625, 23.022], [-0.113, 5.738, 23.021], [-1.074, 2.363, 23.012], [-3.484, 4.774, 23.032]]}}, {"contact_face": "(110)", "contact_strains_percent": [2.9, -3.0], "area_angstrom2": 94.0, "formula": "C37Ga40Sb36Zr49", "electron_barrier_eV": 0.38, "hole_barrier_eV": 0.16, "interface_energy_J_per_m2": 0.93, "depth_of_the_deepest_atom_whose_bonding_differs_from_the_bulks_angstrom": 4.5, "k_mesh": [4, 4, 1], "largest_force_eV_per_angstrom": 0.076, "relaxation_settled": true, "thickest_mixed_layer_angstrom": 1.1, "contact_atoms": 86, "contact_atoms_over_3.6_angstrom_from_the_semiconductors": 50, "structure_from_the_learned_potential": {"lattice_angstrom": [[4.336, 8.672, 0.0], [-8.672, 4.336, 0.0], [-1.216, -1.472, 35.808]], "species": ["Zr", "Zr", "Zr", "Zr", "Zr", "Zr", "C", "C", "C", "C", "C", "C", "Zr", "Zr", "Zr", "Zr", "Zr", "Zr", "Ga", "Ga", "Ga", "Ga", "Ga", "Sb", "Sb", "Sb", "Sb", "Sb", "Ga", "Ga", "Ga", "Ga", "Ga", "Sb", "Sb", "Sb", "Sb", "Sb", "Ga", "Ga", "Ga", "Ga", "Ga", "Sb", "Sb", "Sb", "Sb", "Sb", "Ga", "Ga", "Ga", "Ga", "Ga", "Sb", "Sb", "Sb", "Sb", "Sb", "Ga", "Ga", "Ga", "Ga", "Ga", "Sb", "Sb", "Sb", "Sb", "Sb", "Ga", "Ga", "Ga", "Ga", "Ga", "Sb", "Sb", "Sb", "Sb", "Sb", "Ga", "Ga", "Ga", "Ga", "Ga", "Sb", "Sb", "Sb", "Sb", "Sb", "Ga", "Zr", "Ga", "Sb", "Ga", "Ga", "Ga", "Zr", "Zr", "Zr", "C", "Zr", "Zr", "Zr", "C", "C", "C", "C", "C", "C", "Zr", "Zr", "Zr", "Zr", "Zr", "Zr", "Zr", "Zr", "Zr", "Zr", "Zr", "Zr", "C", "C", "C", "C", "C", "C", "Zr", "Zr", "Zr", "Zr", "Zr", "Zr", "C", "C", "C", "C", "C", "C", "Zr", "Zr", "Zr", "Zr", "Zr", "Zr", "C", "C", "C", "C", "C", "C", "Zr", "Zr", "Zr", "Zr", "Zr", "Zr", "C", "C", "C", "C", "C", "C"], "cartesian_positions_angstrom": [[-2.844, 8.075, -14.324], [-2.119, 2.291, -14.306], [0.062, 6.633, -14.312], [-5.728, 9.517, -14.311], [-7.892, 5.174, -14.297], [-4.988, 3.728, -14.242], [-4.614, 11.678, -14.142], [-3.946, 5.913, -14.1], [1.131, 8.806, -14.104], [-1.732, 10.231, -14.066], [-1.017, 4.455, -14.04], [-6.838, 7.349, -14.016], [2.655, 8.14, -12.624], [-2.47, 5.29, -12.562], [-3.196, 10.924, -12.531], [-0.345, 9.431, -12.504], [-5.412, 6.596, -12.471], [0.361, 3.669, -12.44], [0.364, 6.522, -11.561], [-3.046, 7.943, -11.547], [-2.422, 2.301, -11.503], [-5.712, 9.858, -11.504], [-4.98, 3.776, -11.263], [-7.777, 4.956, -11.182], [1.715, 8.528, -9.914], [-1.842, 4.35, -9.874], [-2.24, 9.736, -9.83], [-6.306, 8.01, -9.83], [-4.379, 4.263, -8.812], [-0.137, 0.068, -8.66], [-4.218, 8.665, -8.322], [0.224, 4.242, -8.309], [-0.258, 8.805, -8.25], [0.006, 11.003, -6.873], [-4.3, 6.384, -6.977], [-4.358, 10.923, -6.944], [-0.002, 2.076, -6.874], [-0.013, 6.509, -6.908], [2.168, 6.504, -5.366], [-2.168, 2.168, -5.366], [-2.168, 6.504, -5.366], [-2.168, 10.84, -5.366], [-6.504, 6.504, -5.366], [2.168, 8.672, -3.833], [-2.168, 4.336, -3.833], [-2.168, 8.672, -3.833], [-6.504, 4.336, -3.833], [-6.504, 8.672, -3.833], [-4.336, 8.672, -2.3], [0.0, 0.0, -2.3], [0.0, 4.336, -2.3], [0.0, 8.672, -2.3], [-4.336, 4.336, -2.3], [-4.336, 10.84, -0.766], [0.0, 2.168, -0.766], [0.0, 6.504, -0.766], [0.0, 10.84, -0.766], [-4.336, 6.504, -0.766], [-2.168, 6.504, 0.766], [-2.168, 10.84, 0.766], [-6.504, 6.504, 0.766], [2.168, 6.504, 0.766], [-2.168, 2.168, 0.766], [-2.168, 8.672, 2.3], [-6.504, 4.336, 2.3], [-6.504, 8.672, 2.3], [2.168, 8.672, 2.3], [-2.168, 4.336, 2.3], [0.0, 4.336, 3.833], [0.0, 8.672, 3.833], [-4.336, 4.336, 3.833], [-4.336, 8.672, 3.833], [0.0, 0.0, 3.833], [0.0, 6.504, 5.366], [0.0, 10.84, 5.366], [-4.336, 6.504, 5.366], [-4.336, 10.84, 5.366], [0.0, 2.168, 5.366], [-6.487, 6.532, 6.96], [2.133, 6.66, 7.017], [-2.153, 2.193, 7.05], [-2.184, 6.286, 6.774], [-2.147, 10.764, 6.826], [-2.335, 8.479, 8.075], [-2.274, 4.434, 8.648], [1.936, 8.739, 8.732], [1.515, 4.621, 8.69], [-2.929, 12.014, 9.045], [-5.261, 6.908, 9.083], [-4.31, 9.45, 9.909], [-4.05, 3.596, 10.45], [-0.848, 2.348, 10.535], [-1.362, 8.054, 10.5], [-6.324, 5.168, 10.67], [1.922, 6.388, 10.769], [1.039, 9.456, 11.594], [3.967, 8.199, 11.581], [-1.106, 5.172, 11.596], [-3.069, 8.82, 11.588], [1.668, 3.601, 11.647], [-3.996, 6.697, 11.648], [-1.902, 10.829, 11.69], [-3.334, 11.687, 13.19], [2.462, 8.756, 13.199], [-2.575, 5.833, 13.162], [-5.506, 7.301, 13.194], [-0.403, 10.205, 13.218], [0.288, 4.448, 13.214], [-4.398, 9.489, 13.328], [-1.566, 8.067, 13.337], [-3.686, 3.703, 13.374], [1.367, 6.604, 13.439], [-0.806, 2.265, 13.46], [-6.585, 5.145, 13.458], [3.893, 8.037, 14.938], [1.736, 3.72, 14.946], [1.002, 9.478, 14.935], [-1.154, 5.167, 14.932], [-1.88, 10.932, 14.95], [-4.043, 6.596, 14.936], [-2.977, 8.77, 14.902], [-5.115, 4.419, 14.92], [2.806, 5.882, 14.929], [0.648, 1.538, 14.952], [-0.078, 7.322, 14.929], [-2.263, 2.993, 14.925], [1.369, 6.604, 16.656], [-0.802, 2.264, 16.675], [-1.521, 8.047, 16.634], [-3.688, 3.708, 16.65], [-4.41, 9.493, 16.635], [-6.578, 5.151, 16.671], [-5.491, 7.318, 16.603], [-3.325, 11.654, 16.613], [0.286, 4.427, 16.612], [2.458, 8.765, 16.622], [-2.606, 5.876, 16.605], [-0.439, 10.209, 16.612], [-1.16, 5.156, 18.261], [1.008, 9.494, 18.267], [-4.048, 6.604, 18.258], [-1.882, 10.933, 18.28], [1.733, 3.709, 18.264], [3.905, 8.044, 18.269], [0.642, 1.538, 18.317], [2.82, 5.876, 18.305], [-2.245, 2.983, 18.322], [-0.078, 7.323, 18.304], [-5.136, 4.429, 18.321], [-2.964, 8.764, 18.3], [-3.693, 3.711, 19.982], [-1.522, 8.047, 19.979], [-6.587, 5.148, 19.999], [-4.4, 9.49, 19.975], [-0.8, 2.261, 19.998], [1.372, 6.603, 19.957], [2.461, 8.767, 19.996], [0.286, 4.427, 19.99], [-0.446, 10.221, 20.005], [-2.602, 5.874, 19.981], [-3.314, 11.65, 20.022], [-5.507, 7.322, 19.985]]}, "structure_relaxed_in_r2scan": {"lattice_angstrom": [[4.336, 8.672, 0.0], [-8.672, 4.336, 0.0], [-1.131, -1.413, 35.791]], "species": ["Zr", "Zr", "Zr", "Zr", "Zr", "Zr", "C", "C", "C", "C", "C", "C", "Zr", "Zr", "Zr", "Zr", "Zr", "Zr", "Ga", "Ga", "Ga", "Ga", "Ga", "Sb", "Sb", "Sb", "Sb", "Sb", "Ga", "Ga", "Ga", "Ga", "Ga", "Sb", "Sb", "Sb", "Sb", "Sb", "Ga", "Ga", "Ga", "Ga", "Ga", "Sb", "Sb", "Sb", "Sb", "Sb", "Ga", "Ga", "Ga", "Ga", "Ga", "Sb", "Sb", "Sb", "Sb", "Sb", "Ga", "Ga", "Ga", "Ga", "Ga", "Sb", "Sb", "Sb", "Sb", "Sb", "Ga", "Ga", "Ga", "Ga", "Ga", "Sb", "Sb", "Sb", "Sb", "Sb", "Ga", "Ga", "Ga", "Ga", "Ga", "Sb", "Sb", "Sb", "Sb", "Sb", "Ga", "Zr", "Ga", "Sb", "Ga", "Ga", "Ga", "Zr", "Zr", "Zr", "C", "Zr", "Zr", "Zr", "C", "C", "C", "C", "C", "C", "Zr", "Zr", "Zr", "Zr", "Zr", "Zr", "Zr", "Zr", "Zr", "Zr", "Zr", "Zr", "C", "C", "C", "C", "C", "C", "Zr", "Zr", "Zr", "Zr", "Zr", "Zr", "C", "C", "C", "C", "C", "C", "Zr", "Zr", "Zr", "Zr", "Zr", "Zr", "C", "C", "C", "C", "C", "C", "Zr", "Zr", "Zr", "Zr", "Zr", "Zr", "C", "C", "C", "C", "C", "C"], "cartesian_positions_angstrom": [[-2.924, 8.027, -14.323], [-2.19, 2.251, -14.315], [-0.017, 6.592, -14.307], [-5.788, 9.489, -14.316], [-7.976, 5.123, -14.277], [-5.071, 3.724, -14.234], [-4.71, 11.638, -14.117], [-4.005, 5.883, -14.101], [1.028, 8.757, -14.098], [-1.817, 10.226, -14.05], [-1.073, 4.419, -14.077], [-6.901, 7.305, -14.009], [2.543, 8.134, -12.594], [-2.562, 5.123, -12.582], [-3.337, 10.762, -12.526], [-0.402, 9.461, -12.512], [-5.407, 6.659, -12.486], [0.275, 3.64, -12.48], [-0.055, 6.616, -11.526], [-2.676, 7.692, -11.549], [-2.367, 2.281, -11.519], [-6.202, 9.932, -11.561], [-5.053, 3.77, -11.252], [-7.697, 4.839, -11.239], [1.876, 8.736, -9.859], [-1.863, 4.367, -9.856], [-2.263, 9.607, -9.816], [-6.315, 8.005, -9.845], [-4.399, 4.246, -8.789], [-0.091, 0.118, -8.606], [-4.258, 8.671, -8.301], [0.256, 4.242, -8.336], [-0.211, 8.811, -8.291], [0.004, 10.978, -6.858], [-4.323, 6.373, -6.969], [-4.338, 10.944, -6.933], [0.018, 2.122, -6.846], [-0.002, 6.512, -6.935], [2.168, 6.504, -5.366], [-2.168, 2.168, -5.366], [-2.168, 6.504, -5.366], [-2.168, 10.84, -5.366], [-6.504, 6.504, -5.366], [2.168, 8.672, -3.833], [-2.168, 4.336, -3.833], [-2.168, 8.672, -3.833], [-6.504, 4.336, -3.833], [-6.504, 8.672, -3.833], [-4.336, 8.672, -2.3], [0.0, 0.0, -2.3], [0.0, 4.336, -2.3], [0.0, 8.672, -2.3], [-4.336, 4.336, -2.3], [-4.336, 10.84, -0.766], [0.0, 2.168, -0.766], [0.0, 6.504, -0.766], [0.0, 10.84, -0.766], [-4.336, 6.504, -0.766], [-2.168, 6.504, 0.766], [-2.168, 10.84, 0.766], [-6.504, 6.504, 0.766], [2.168, 6.504, 0.766], [-2.168, 2.168, 0.766], [-2.168, 8.672, 2.3], [-6.504, 4.336, 2.3], [-6.504, 8.672, 2.3], [2.168, 8.672, 2.3], [-2.168, 4.336, 2.3], [0.0, 4.336, 3.833], [0.0, 8.672, 3.833], [-4.336, 4.336, 3.833], [-4.336, 8.672, 3.833], [0.0, 0.0, 3.833], [0.0, 6.504, 5.366], [0.0, 10.84, 5.366], [-4.336, 6.504, 5.366], [-4.336, 10.84, 5.366], [0.0, 2.168, 5.366], [-6.482, 6.396, 7.019], [2.125, 6.708, 6.986], [-2.195, 2.207, 6.992], [-2.18, 6.335, 6.834], [-2.166, 10.85, 6.89], [-1.557, 8.519, 8.107], [-2.19, 4.352, 8.587], [1.359, 8.815, 8.562], [1.721, 4.723, 8.79], [-3.098, 12.131, 9.037], [-5.195, 6.924, 9.085], [-4.044, 9.436, 9.773], [-3.792, 3.675, 10.577], [-0.671, 2.264, 10.501], [-1.371, 7.838, 10.645], [-6.109, 5.046, 10.691], [2.333, 6.274, 10.912], [1.093, 9.504, 11.644], [4.044, 8.227, 11.674], [-1.205, 5.09, 11.638], [-2.982, 8.827, 11.611], [1.685, 3.631, 11.686], [-3.973, 6.703, 11.682], [-1.867, 10.863, 11.701], [-3.287, 11.697, 13.225], [2.498, 8.812, 13.231], [-2.568, 5.886, 13.235], [-5.496, 7.318, 13.212], [-0.376, 10.243, 13.225], [0.287, 4.445, 13.225], [-4.372, 9.498, 13.309], [-1.56, 8.105, 13.396], [-3.678, 3.739, 13.433], [1.368, 6.623, 13.442], [-0.797, 2.296, 13.49], [-6.578, 5.175, 13.479], [3.903, 8.056, 14.986], [1.748, 3.75, 14.985], [1.005, 9.496, 14.978], [-1.148, 5.204, 14.972], [-1.879, 10.952, 14.991], [-4.038, 6.63, 14.986], [-2.97, 8.801, 14.925], [-5.123, 4.462, 14.944], [2.801, 5.912, 14.911], [0.653, 1.565, 14.97], [-0.054, 7.344, 14.951], [-2.245, 3.017, 14.952], [1.374, 6.627, 16.665], [-0.795, 2.289, 16.685], [-1.518, 8.077, 16.653], [-3.68, 3.733, 16.674], [-4.405, 9.518, 16.644], [-6.572, 5.175, 16.685], [-5.486, 7.354, 16.617], [-3.32, 11.679, 16.624], [0.293, 4.456, 16.628], [2.466, 8.792, 16.634], [-2.599, 5.9, 16.624], [-0.43, 10.238, 16.63], [-1.151, 5.18, 18.264], [1.015, 9.514, 18.266], [-4.039, 6.625, 18.255], [-1.875, 10.962, 18.279], [1.739, 3.734, 18.259], [3.909, 8.062, 18.274], [0.657, 1.562, 18.317], [2.829, 5.901, 18.302], [-2.237, 3.008, 18.317], [-0.072, 7.348, 18.301], [-5.132, 4.454, 18.317], [-2.964, 8.795, 18.305], [-3.684, 3.728, 19.948], [-1.515, 8.082, 19.949], [-6.577, 5.176, 19.964], [-4.397, 9.51, 19.948], [-0.79, 2.275, 19.97], [1.38, 6.627, 19.938], [2.471, 8.784, 19.995], [0.293, 4.454, 19.989], [-0.449, 10.244, 20.011], [-2.592, 5.899, 19.987], [-3.32, 11.684, 20.022], [-5.493, 7.348, 19.969]]}}], "notes_on_the_results": {"notes": ["in cell 2 the two interfaces together are rich in the semiconductor's anions, as the search could choose among a face's endings and add atoms; a real contact with fewer to draw on could have another barrier", "at electron barriers under 0.20 eV the Fermi level is inside r²SCAN's own conduction band, whose electrons may hold the barrier up", "the search could add or remove atoms at the chemical potentials given, as if from a reservoir, and the interface energy includes what that gained; had the two crystals been their only source, with pure elements left over, the same cells would give 1.70 J/m², or less if those elements reacted in turn", "the calculated gap is 0.2 to 0.4 eV narrower than the measured one"]}, "run_times": ["structure search with the learned potential PET-MAD, 6 runs (100 to 198 atoms): 520 to 1,140 s each on 16 vCPUs (AMD EPYC).", "r²SCAN relaxation in our DFT code (198 atoms): 288 s on 60 vCPUs (AMD EPYC).", "r²SCAN single point in our DFT code (198 atoms): 196 s on 60 vCPUs (AMD EPYC).", "r²SCAN relaxation in our DFT code, 2 runs (162 to 185 atoms): 256 to 443 s each on 16 vCPUs (AMD EPYC).", "r²SCAN single point in our DFT code, 2 runs (162 to 185 atoms): 98 to 156 s each on 60 vCPUs (AMD EPYC)."]}